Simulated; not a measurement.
{"formula": "La2Cu4Ga3Ge", "space_group": "P-4m2", "property": "optical response and colour of a metal", "method": {"name": "r²SCAN", "program": "dft", "known_error": "In our tests on 21 metals, its reflectance near 633 nm missed the measured one by 4 percentage points in the median, but by 19 to 28 in copper, TiN and AuAl₂, and in an earlier test by 38 in VN."}, "notes": ["The spectrum is that of independent particles, without local fields or spin–orbit coupling. The free electrons' damping isn't calculated, but taken as 0.1 eV. The transitions between bands are smeared by 0.1 eV, and their lifetimes, which would smooth peaks and dips, are left out.", "A reflectance is a flat surface's at normal incidence, and the colour is that of its mirror reflection in daylight. They and ε are means over polarisations. The film is free-standing and has that mean ε, and the sunlight is AM1.5G. The sphere is far smaller than the wavelength, and a value for a range is a mean over photon energy.", "r²SCAN puts the filled d bands of Cu too high, so any transitions from them begin too low, in a true metal by some tenths of an eV. r²SCAN misplaces the f levels of La, so the transitions from or to them are unreliable.", "The lowest plasmon is taken as the first energy at which ε₁ rises through zero with an ε₂ under 2, or under 5 if that zero is sharp. The strongest peak of energy loss can lie far higher. Over 8 eV ε₁ often grazes zero, so the plasmon can be many eV wide, and another zero could have counted. Its energy hasn't been tested against measurement."], "values": {"unscreened_plasma_energy_of_free_electrons_eV": 4.46, "least_unscreened_plasma_energy_over_polarisations_eV": 3.24, "polarisation_of_plasmon_and_onset": "across c", "lowest_plasmon_eV": 13.37, "interband_onset_eV": null, "reflectance_percent": {"450 nm": 50, "550 nm": 54, "633 nm": 57, "650 nm": 58}, "permittivity_at_633_nm": {"ε1": -5.8, "ε2": 16}, "interband_ε2": {"0.5 eV": 83, "0.75 eV": 42, "1 eV": 28, "1.25 eV": 18, "1.5 eV": 22, "2 eV": 16, "3 eV": 8.7, "5 eV": 7.8}, "plasmonic_quality_−ε1/ε2_at_633_nm": 0.36, "colour_CIELAB": {"L*": 78, "a*": 1, "b*": 4, "C*": 4}, "sunlight_absorbed_by_an_opaque_piece_percent": 38, "daylight_through_a_10_nm_film_percent": 30, "width_of_hyperbolic_range_eV": 0.0, "absorption_of_a_small_sphere_in_water_um2_per_um3": {"400 to 700 nm": 21, "700 to 1350 nm": 5.8}, "mean_interband_ε2_from_800_to_2500_nm": 33}, "structure": {"cell": {"a": 4.279, "c": 9.986}, "sites": [["La", "2g", 0, 0.5, 0.2486], ["Cu", "1a", 0, 0, 0], ["Cu", "1b", 0.5, 0.5, 0], ["Cu", "2g", 0, 0.5, 0.6282], ["Ga", "1c", 0.5, 0.5, 0.5], ["Ga", "2g", 0, 0.5, 0.8756], ["Ge", "1d", 0, 0, 0.5]], "relaxed_in": "r²SCAN", "starting_structure": "a calculated one from the Alexandria database"}, "ground_state": {"method": "r²SCAN", "program": "dft", "energy_above_hull_meV_per_atom": 49, "magnetic_order": "none"}, "notes_on_the_results": {"notes": ["The free electrons' plasma energy is 4.46 eV (5.0 across c and 3.2 along c). The plasmon is given for light polarised across c, where the crystal conducts best. That polarisation's ε₁ first rises through zero at 1.40 eV, but with an ε₂ of 22 that is too damped to count as a plasmon. The lowest zero that is sharp, or has little loss, is the plasmon at 13.37 eV.", "Up to 8 eV, the mean ε₂ of the transitions between bands has a local peak of 12 at 4.0 eV. For light polarised across c, the ε₂ of the transitions between bands is already over 1 at 0.3 eV, the lowest energy that is looked at, so no onset is given. A clear window, in which it stays under 1 just above the plasmon, is looked for only where the plasmon lies under 5 eV.", "At 633 nm, by axis, ε is −7.3 + 19i across c and −2.7 + 9.4i along c. Depending on the polarisation, it reflects 61% across c and 48% along c, a contrast of 13 points.", "Between 0.5 and 5 eV, a small sphere of it in water absorbs with its most prominent peak at 3.14 eV, where its cross-section for each volume is 39 μm² per μm³ and ε is −2.2 + 7.2i for the polarisation that absorbs most. By 5 eV that cross-section has risen further, to 64. The sphere's plasmon needs ε₁ near −3.5 and a small ε₂.", "From 2.15 eV to 3.33 eV, ε₁ is negative for one polarisation and positive for another, and that is the widest of several such stretches. But to count as hyperbolic it has to be larger in size than ε₂ in both, and no such range is 0.05 eV wide. Within that stretch it comes nearest at 3.16 eV, where ε is −2.0 + 7.1i across c and 2.4 + 8.8i along c."]}, "run_times": {"this_property": ["r²SCAN single point with independent-particle optics (10 atoms, 294 k-points, 147-point k-mesh for the optics, 156 bands, k·p interpolation between the k-points): 1.8 min on 4 vCPUs (AMD EPYC)."]}}